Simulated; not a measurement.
{"material": "amorphous Ta₂O₅ on Ge₇Sn", "family": "amorphous insulators on silicon, germanium and other cubic channels", "design": {"channel": "Ge7Sn", "host": "Ta", "guest": null, "share": 0.5, "nitrogen": 0}, "what": "one periodic stack of amorphous Ta₂O₅ and Ge₇Sn(001), with two interfaces", "formula": "Sn12Ta36Ge76O106", "method": "A stack is periodic, with two abrupt interfaces on Ge₇Sn(001), and has no native oxide, interlayer, hydrogen or fixed charge. The insulator has just enough extra anions to take the electrons of the faces' cut bonds. The channel is an unstrained, ordered cell of eight atoms, and not a random alloy. The insulator was melted and quenched between the faces by the learned potential PET-MAD, with every mass set to 25 u, under restraints that keep the channel whole, its back bonds free of anions, the anions apart and the film unpolarised. Then r²SCAN relaxed it for up to about eight steps at one k-point, with the channel's inner planes held, and lined up the two sides by the potentials at their atoms. The insulator's edges are medians over 6 cells of the glass alone, which PET-MAD quenched and r²SCAN relaxed. They are from PBE0 with 1/ε∞ of exact exchange, in one snapshot of PET-MAD's zero-point and 300 K vibrations. The channel's edges are HSE06's at r²SCAN's lattice, with the valence edge raised as spin–orbit coupling raises r²SCAN's. The code is our DFT code, but for the channel's lattice and spin–orbit shift and the glass's ε∞, which are VASP's.", "check_against_measurements": {"summary": "This method failed its check, against internal photoemission from one group on 12 channels and photoemission from seven groups on silicon. Between channels, a change in the insulator's conduction edge over the channel's valence edge was 0.68 eV off (root mean square), where 0.5 was allowed and predicting no change gives 0.70. A change of insulator was 0.69 eV off for electrons, against 0.64, and 0.87 for holes, against 0.92. Without silica, both were about twice as far off as predicting no change. Against internal photoemission, the conduction edges of insulators other than silica lay 0.5 eV too low on silicon, on average, and 0.5 eV too high on germanium. Barriers for holes were 0.7 eV too high on average, and Al₂O₃'s and HfO₂'s on silicon 0.9 to 2.3 eV too high. Nine of the alloy channels weren't compared, SiGe among them. The channel's gap, which the barrier for electrons subtracts, is unchecked, as are the density, the permittivity and the bonds.", "properties": {}}, "caveats": ["The potential feels no long-range field, and it sets where the ions near the interface end up, and so the interface's dipole. Melting eight pairs again in r²SCAN moved their mean barriers by up to 0.7 eV, and the standard errors leave that out.", "A stack has a gap if r²SCAN gives it over 0.3 eV at its one k-point. The others are averaged in, and the mean is unsound if they are the majority.", "By our own rule, a cell is partly crystallised if its cations' strongest Bragg peak is over half a perfect crystal's. Glassy ones have 0.15 to 0.4 of it, and some lie between.", "The hybrid's gaps of these glasses can miss those of real films by about 2 eV either way. Silica's is 9.9 eV against a measured 8.9 (Afanas'ev and Stesmans, 2000)."], "caution": "Some of these results are doubtful; see the notes after them.", "this_stack": {"electron_barrier_ev": 1.62, "hole_barrier_ev": 4.04, "r2scan_gap_at_one_k_point_ev": 0.611}, "mean_of_all_stacks": {"electron_barrier_ev": 1.907, "hole_barrier_ev": 3.753, "percent_with_a_gap": 80.0}, "partly_crystallised": false, "strongest_bragg_peak_of_the_cations": 0.232, "mean_atom_of_the_channel_faces": {"bonds_to_insulator_anions": 2.188, "bonds_to_insulator_cations": 0.0, "bonds_along_the_face": 0.0, "share_with_under_four_bonds": 0.0}, "largest_force_left_ev_angstrom": 0.062, "quench_ps": 13.8, "structure_from_learned_potential": {"lattice_angstrom": [[11.592, 0.0, 0.0], [0.0, 11.592, 0.0], [0.0, 0.0, 33.409]], "sites_fractional": [["Ge", 0.9549, 0.9729, 0.4385], ["Ge", 0.2532, 0.2809, 0.439], ["Ge", 0.9893, 0.4718, 0.4295], ["Ge", 0.2581, 0.7787, 0.4344], ["Ge", 0.4871, 0.9748, 0.4372], ["Ge", 0.7729, 0.2811, 0.4376], ["Ge", 0.4435, 0.4844, 0.4564], ["Ge", 0.7623, 0.7571, 0.4366], ["Ge", 0.1294, 0.3729, 0.3871], ["Sn", 0.3713, 0.1299, 0.3964], ["Ge", 0.1112, 0.8814, 0.3945], ["Sn", 0.3783, 0.6186, 0.3955], ["Ge", 0.6126, 0.392, 0.3986], ["Sn", 0.8659, 0.1265, 0.3899], ["Ge", 0.6256, 0.8683, 0.3932], ["Sn", 0.8729, 0.6221, 0.389], ["Ge", 0.0045, 0.2502, 0.346], ["Ge", 0.2428, 0.9984, 0.3498], ["Ge", 0.0049, 0.7552, 0.3476], ["Ge", 0.2494, 0.499, 0.3466], ["Ge", 0.5074, 0.2571, 0.3506], ["Ge", 0.7401, 0.9922, 0.3469], ["Ge", 0.5037, 0.7499, 0.3485], ["Ge", 0.7394, 0.4893, 0.3477], ["Ge", 0.125, 0.125, 0.305], ["Ge", 0.375, 0.375, 0.305], ["Ge", 0.125, 0.625, 0.305], ["Ge", 0.375, 0.875, 0.305], ["Ge", 0.625, 0.125, 0.305], ["Ge", 0.875, 0.375, 0.305], ["Ge", 0.625, 0.625, 0.305], ["Ge", 0.875, 0.875, 0.305], ["Ge", 0.0041, 0.9959, 0.2631], ["Ge", 0.2459, 0.2541, 0.2631], ["Ge", 0.0041, 0.4959, 0.2631], ["Ge", 0.2459, 0.7541, 0.2631], ["Ge", 0.5041, 0.9959, 0.2631], ["Ge", 0.7459, 0.2541, 0.2631], ["Ge", 0.5041, 0.4959, 0.2631], ["Ge", 0.7459, 0.7541, 0.2631], ["Ge", 0.125, 0.375, 0.2183], ["Sn", 0.375, 0.125, 0.2183], ["Ge", 0.125, 0.875, 0.2183], ["Sn", 0.375, 0.625, 0.2183], ["Ge", 0.625, 0.375, 0.2183], ["Sn", 0.875, 0.125, 0.2183], ["Ge", 0.625, 0.875, 0.2183], ["Sn", 0.875, 0.625, 0.2183], ["Ge", 0.0041, 0.2541, 0.1735], ["Ge", 0.2459, 0.9959, 0.1735], ["Ge", 0.0041, 0.7541, 0.1735], ["Ge", 0.2459, 0.4959, 0.1735], ["Ge", 0.5041, 0.2541, 0.1735], ["Ge", 0.7459, 0.9959, 0.1735], ["Ge", 0.5041, 0.7541, 0.1735], ["Ge", 0.7459, 0.4959, 0.1735], ["Ge", 0.125, 0.125, 0.1316], ["Ge", 0.375, 0.375, 0.1316], ["Ge", 0.125, 0.625, 0.1316], ["Ge", 0.375, 0.875, 0.1316], ["Ge", 0.625, 0.125, 0.1316], ["Ge", 0.875, 0.375, 0.1316], ["Ge", 0.625, 0.625, 0.1316], ["Ge", 0.875, 0.875, 0.1316], ["Ge", 0.0042, 0.9947, 0.0874], ["Ge", 0.2509, 0.2523, 0.088], ["Ge", 0.9945, 0.503, 0.0924], ["Ge", 0.2461, 0.7594, 0.0876], ["Ge", 0.5078, 0.9916, 0.0871], ["Ge", 0.7456, 0.2553, 0.0887], ["Ge", 0.494, 0.5043, 0.0899], ["Ge", 0.745, 0.7584, 0.0896], ["Ge", 0.1121, 0.3796, 0.0523], ["Sn", 0.3917, 0.1298, 0.0401], ["Ge", 0.1427, 0.8939, 0.0412], ["Sn", 0.3742, 0.6327, 0.0406], ["Ge", 0.6196, 0.3858, 0.0491], ["Sn", 0.859, 0.1125, 0.042], ["Ge", 0.6401, 0.8813, 0.0411], ["Sn", 0.8812, 0.6385, 0.0447], ["Ge", 0.0066, 0.2527, 0.0042], ["Ge", 0.2463, 0.0516, 0.9844], ["Ge", 0.0326, 0.7488, 0.0005], ["Ge", 0.2033, 0.5201, 0.0071], ["Ge", 0.5405, 0.2576, 0.9967], ["Ge", 0.7155, 0.046, 0.9826], ["Ge", 0.5358, 0.7345, 0.9965], ["Ge", 0.7244, 0.5217, 0.0067], ["Ta", 0.2841, 0.68, 0.8254], ["O", 0.8246, 0.1764, 0.575], ["O", 0.0287, 0.3256, 0.9572], ["O", 0.6735, 0.1937, 0.9823], ["O", 0.2381, 0.7608, 0.4876], ["O", 0.6608, 0.3671, 0.6791], ["O", 0.3002, 0.8172, 0.7959], ["O", 0.7366, 0.6296, 0.6776], ["O", 0.2489, 0.5745, 0.7801], ["O", 0.6983, 0.849, 0.6309], ["O", 0.8684, 0.9786, 0.6073], ["Ta", 0.0592, 0.3167, 0.6841], ["Ta", 0.0629, 0.383, 0.5146], ["O", 0.8048, 0.1251, 0.8104], ["O", 0.8775, 0.3583, 0.791], ["O", 0.0484, 0.5869, 0.6001], ["O", 0.6552, 0.7807, 0.5442], ["O", 0.8276, 0.0302, 0.9455], ["Ta", 0.7718, 0.8798, 0.5776], ["O", 0.3193, 0.8203, 0.6363], ["Ta", 0.1911, 0.2826, 0.9425], ["O", 0.86, 0.6681, 0.7664], ["O", 0.9339, 0.3762, 0.8764], ["O", 0.119, 0.3704, 0.8216], ["O", 0.2927, 0.7974, 0.8695], ["O", 0.3382, 0.5418, 0.4928], ["O", 0.861, 0.7396, 0.5778], ["Ta", 0.8142, 0.4295, 0.9134], ["O", 0.17, 0.2916, 0.4826], ["O", 0.9175, 0.0205, 0.7636], ["Ta", 0.2293, 0.9555, 0.6354], ["O", 0.6119, 0.9713, 0.5717], ["O", 0.5435, 0.2513, 0.7531], ["O", 0.4902, 0.9326, 0.7872], ["O", 0.9256, 0.5671, 0.8312], ["O", 0.9904, 0.8498, 0.7242], ["O", 0.7091, 0.676, 0.4772], ["O", 0.0981, 0.7553, 0.905], ["O", 0.8371, 0.4911, 0.6272], ["O", 0.2506, 0.4085, 0.9739], ["O", 0.6756, 0.558, 0.8163], ["Ta", 0.0275, 0.2634, 0.8559], ["O", 0.5602, 0.4922, 0.4909], ["O", 0.909, 0.1547, 0.8727], ["O", 0.2835, 0.3708, 0.9004], ["Ta", 0.0096, 0.0103, 0.7126], ["Ta", 0.8667, 0.1291, 0.5194], ["O", 0.9229, 0.4, 0.6971], ["Ta", 0.8494, 0.1287, 0.6282], ["O", 0.1483, 0.6219, 0.8488], ["O", 0.527, 0.6959, 0.6425], ["O", 0.4571, 0.9398, 0.8746], ["Ta", 0.8157, 0.5229, 0.7917], ["O", 0.31, 0.3582, 0.6123], ["Ta", 0.3408, 0.6785, 0.5208], ["O", 0.9542, 0.8228, 0.9609], ["O", 0.013, 0.1845, 0.727], ["Ta", 0.7306, 0.1431, 0.8687], ["O", 0.4814, 0.6205, 0.5628], ["O", 0.6139, 0.188, 0.8307], ["Ta", 0.8856, 0.2072, 0.7682], ["O", 0.3886, 0.112, 0.8137], ["Ta", 0.1724, 0.8936, 0.8939], ["O", 0.6077, 0.0515, 0.7202], ["O", 0.1224, 0.937, 0.6003], ["O", 0.3575, 0.8944, 0.4356], ["O", 0.22, 0.9516, 0.9431], ["Ta", 0.3665, 0.9456, 0.8291], ["O", 0.132, 0.2141, 0.8929], ["O", 0.9372, 0.5522, 0.9174], ["O", 0.9592, 0.8598, 0.8102], ["O", 0.1656, 0.421, 0.5556], ["O", 0.73, 0.5599, 0.555], ["Ta", 0.1893, 0.505, 0.6044], ["O", 0.8856, 0.7591, 0.8793], ["Ta", 0.8681, 0.8267, 0.7628], ["Ta", 0.6186, 0.619, 0.5214], ["O", 0.4787, 0.5437, 0.9048], ["O", 0.7498, 0.8436, 0.7154], ["O", 0.3953, 0.827, 0.5623], ["Ta", 0.62, 0.2115, 0.7018], ["O", 0.9737, 0.056, 0.4827], ["O", 0.3046, 0.1685, 0.9488], ["Ta", 0.7805, 0.4702, 0.6833], ["O", 0.3157, 0.0903, 0.6182], ["O", 0.8621, 0.8604, 0.4557], ["O", 0.7698, 0.2197, 0.7314], ["O", 0.7224, 0.8391, 0.9265], ["Ta", 0.397, 0.6928, 0.6101], ["O", 0.137, 0.3865, 0.7328], ["Ta", 0.5778, 0.6071, 0.8622], ["O", 0.805, 0.9744, 0.8633], ["O", 0.4752, 0.2263, 0.6719], ["O", 0.5822, 0.9832, 0.966], ["O", 0.9771, 0.2233, 0.6449], ["O", 0.3127, 0.5772, 0.6361], ["O", 0.2584, 0.6415, 0.569], ["O", 0.7038, 0.5244, 0.8917], ["O", 0.4327, 0.6157, 0.8327], ["O", 0.1263, 0.1581, 0.985], ["Ta", 0.9338, 0.0137, 0.8304], ["O", 0.6295, 0.0553, 0.8976], ["Ta", 0.653, 0.7648, 0.6741], ["O", 0.7566, 0.4897, 0.7397], ["O", 0.0661, 0.5021, 0.4739], ["O", 0.726, 0.8833, 0.7873], ["O", 0.2183, 0.9932, 0.8487], ["Ta", 0.8864, 0.5731, 0.5818], ["O", 0.1171, 0.6281, 0.982], ["O", 0.1535, 0.9913, 0.6849], ["O", 0.896, 0.3661, 0.4526], ["O", 0.5934, 0.7558, 0.8732], ["O", 0.8986, 0.0296, 0.6772], ["O", 0.4867, 0.7372, 0.4982], ["Ta", 0.6059, 0.9155, 0.7496], ["O", 0.7618, 0.197, 0.4841], ["O", 0.5352, 0.8115, 0.7133], ["O", 0.484, 0.3512, 0.8519], ["Ta", 0.5717, 0.8971, 0.916], ["O", 0.9407, 0.4774, 0.5413], ["O", 0.504, 0.3236, 0.9492], ["O", 0.4887, 0.7899, 0.9488], ["Ta", 0.3343, 0.2342, 0.6442], ["Ta", 0.5281, 0.8855, 0.536], ["O", 0.519, 0.9791, 0.4898], ["O", 0.737, 0.2855, 0.8977], ["O", 0.3492, 0.3406, 0.7854], ["Ta", 0.8741, 0.8894, 0.9174], ["Ta", 0.2118, 0.4184, 0.78], ["O", 0.3922, 0.3428, 0.4504], ["O", 0.7842, 0.4304, 0.9684], ["O", 0.7103, 0.1569, 0.6543], ["O", 0.8119, 0.9759, 0.5328], ["Ta", 0.4391, 0.3893, 0.9038], ["O", 0.9819, 0.2465, 0.5268], ["O", 0.2131, 0.2327, 0.6788], ["O", 0.1163, 0.4256, 0.6482], ["Ta", 0.9959, 0.6437, 0.8769], ["Ta", 0.4793, 0.2406, 0.8053], ["O", 0.6284, 0.6174, 0.9809], ["O", 0.025, 0.1549, 0.81], ["O", 0.016, 0.9579, 0.8827]]}, "structure_after_r2scan": {"lattice_angstrom": [[11.592, 0.0, 0.0], [0.0, 11.592, 0.0], [0.0, 0.0, 33.409]], "sites_fractional": [["Ge", 0.9534, 0.9724, 0.4361], ["Ge", 0.2528, 0.2798, 0.4363], ["Ge", 0.9901, 0.4718, 0.4278], ["Ge", 0.2569, 0.7859, 0.4332], ["Ge", 0.4844, 0.9757, 0.4363], ["Ge", 0.7745, 0.2824, 0.4371], ["Ge", 0.4464, 0.4819, 0.4522], ["Ge", 0.7612, 0.759, 0.4346], ["Ge", 0.1285, 0.3734, 0.386], ["Sn", 0.3743, 0.1313, 0.3951], ["Ge", 0.1107, 0.8826, 0.3935], ["Sn", 0.3721, 0.6232, 0.3955], ["Ge", 0.6133, 0.3955, 0.3991], ["Sn", 0.8625, 0.1271, 0.3898], ["Ge", 0.6217, 0.8689, 0.3933], ["Sn", 0.872, 0.6222, 0.3888], ["Ge", 0.0034, 0.2484, 0.3456], ["Ge", 0.2446, 0.9986, 0.3491], ["Ge", 0.005, 0.7546, 0.3468], ["Ge", 0.2484, 0.4996, 0.3457], ["Ge", 0.5107, 0.2596, 0.3497], ["Ge", 0.7386, 0.9915, 0.3464], ["Ge", 0.5028, 0.7488, 0.348], ["Ge", 0.7395, 0.4886, 0.347], ["Ge", 0.125, 0.125, 0.305], ["Ge", 0.375, 0.375, 0.305], ["Ge", 0.125, 0.625, 0.305], ["Ge", 0.375, 0.875, 0.305], ["Ge", 0.625, 0.125, 0.305], ["Ge", 0.875, 0.375, 0.305], ["Ge", 0.625, 0.625, 0.305], ["Ge", 0.875, 0.875, 0.305], ["Ge", 0.0041, 0.9959, 0.2631], ["Ge", 0.2459, 0.2541, 0.2631], ["Ge", 0.0041, 0.4959, 0.2631], ["Ge", 0.2459, 0.7541, 0.2631], ["Ge", 0.5041, 0.9959, 0.2631], ["Ge", 0.7459, 0.2541, 0.2631], ["Ge", 0.5041, 0.4959, 0.2631], ["Ge", 0.7459, 0.7541, 0.2631], ["Ge", 0.125, 0.375, 0.2183], ["Sn", 0.375, 0.125, 0.2183], ["Ge", 0.125, 0.875, 0.2183], ["Sn", 0.375, 0.625, 0.2183], ["Ge", 0.625, 0.375, 0.2183], ["Sn", 0.875, 0.125, 0.2183], ["Ge", 0.625, 0.875, 0.2183], ["Sn", 0.875, 0.625, 0.2183], ["Ge", 0.0041, 0.2541, 0.1735], ["Ge", 0.2459, 0.9959, 0.1735], ["Ge", 0.0041, 0.7541, 0.1735], ["Ge", 0.2459, 0.4959, 0.1735], ["Ge", 0.5041, 0.2541, 0.1735], ["Ge", 0.7459, 0.9959, 0.1735], ["Ge", 0.5041, 0.7541, 0.1735], ["Ge", 0.7459, 0.4959, 0.1735], ["Ge", 0.125, 0.125, 0.1316], ["Ge", 0.375, 0.375, 0.1316], ["Ge", 0.125, 0.625, 0.1316], ["Ge", 0.375, 0.875, 0.1316], ["Ge", 0.625, 0.125, 0.1316], ["Ge", 0.875, 0.375, 0.1316], ["Ge", 0.625, 0.625, 0.1316], ["Ge", 0.875, 0.875, 0.1316], ["Ge", 0.0048, 0.995, 0.0873], ["Ge", 0.2516, 0.2514, 0.0886], ["Ge", 0.9946, 0.5024, 0.0929], ["Ge", 0.2468, 0.7612, 0.0872], ["Ge", 0.5077, 0.9902, 0.0871], ["Ge", 0.7465, 0.2545, 0.0895], ["Ge", 0.4954, 0.5029, 0.09], ["Ge", 0.7454, 0.7581, 0.0894], ["Ge", 0.1159, 0.3805, 0.0536], ["Sn", 0.3916, 0.1296, 0.0396], ["Ge", 0.1413, 0.8943, 0.0402], ["Sn", 0.376, 0.6326, 0.0406], ["Ge", 0.6219, 0.384, 0.0493], ["Sn", 0.8646, 0.1187, 0.042], ["Ge", 0.6401, 0.881, 0.0406], ["Sn", 0.8817, 0.6366, 0.0444], ["Ge", 0.0128, 0.2542, 0.0064], ["Ge", 0.2452, 0.0479, 0.9861], ["Ge", 0.0346, 0.7452, 0.0013], ["Ge", 0.2066, 0.5183, 0.009], ["Ge", 0.5427, 0.2547, 0.9977], ["Ge", 0.7186, 0.0393, 0.9871], ["Ge", 0.5391, 0.7319, 0.9975], ["Ge", 0.7267, 0.5187, 0.0073], ["Ta", 0.2885, 0.6747, 0.8228], ["O", 0.8252, 0.1696, 0.5749], ["O", 0.0304, 0.322, 0.9582], ["O", 0.673, 0.187, 0.984], ["O", 0.232, 0.757, 0.4858], ["O", 0.6633, 0.3599, 0.6799], ["O", 0.3014, 0.8128, 0.7939], ["O", 0.7235, 0.6182, 0.6777], ["O", 0.2557, 0.5658, 0.7785], ["O", 0.7039, 0.8411, 0.631], ["O", 0.8706, 0.9706, 0.6072], ["Ta", 0.0634, 0.3082, 0.6814], ["Ta", 0.0614, 0.3789, 0.511], ["O", 0.8125, 0.1164, 0.8097], ["O", 0.8838, 0.3491, 0.7914], ["O", 0.0488, 0.5817, 0.599], ["O", 0.6569, 0.7774, 0.5421], ["O", 0.8298, 0.0229, 0.9481], ["Ta", 0.7704, 0.8752, 0.5762], ["O", 0.3069, 0.8135, 0.6314], ["Ta", 0.1925, 0.2804, 0.9439], ["O", 0.8675, 0.6618, 0.7673], ["O", 0.9448, 0.3745, 0.8775], ["O", 0.125, 0.3653, 0.8189], ["O", 0.3016, 0.794, 0.8673], ["O", 0.3401, 0.5415, 0.4897], ["O", 0.8611, 0.7347, 0.5762], ["Ta", 0.8208, 0.4285, 0.9135], ["O", 0.1658, 0.2859, 0.4799], ["O", 0.9259, 0.0153, 0.7626], ["Ta", 0.2225, 0.9516, 0.6273], ["O", 0.6121, 0.9613, 0.5717], ["O", 0.5489, 0.2505, 0.7517], ["O", 0.5017, 0.9136, 0.7897], ["O", 0.9272, 0.5626, 0.8319], ["O", 0.9933, 0.8445, 0.7227], ["O", 0.7111, 0.6736, 0.4756], ["O", 0.1071, 0.7518, 0.9041], ["O", 0.8361, 0.4891, 0.6261], ["O", 0.2514, 0.4026, 0.9765], ["O", 0.679, 0.5479, 0.8148], ["Ta", 0.0341, 0.2618, 0.8549], ["O", 0.5587, 0.4915, 0.4891], ["O", 0.9155, 0.1537, 0.8719], ["O", 0.2846, 0.3759, 0.9031], ["Ta", 0.0104, 0.0044, 0.7095], ["Ta", 0.8681, 0.126, 0.5176], ["O", 0.9253, 0.3898, 0.6937], ["Ta", 0.8496, 0.12, 0.6272], ["O", 0.1519, 0.6221, 0.8466], ["O", 0.5211, 0.7001, 0.6407], ["O", 0.4617, 0.9382, 0.8752], ["Ta", 0.8216, 0.5147, 0.7917], ["O", 0.3123, 0.352, 0.6103], ["Ta", 0.3379, 0.6765, 0.5174], ["O", 0.9594, 0.8178, 0.9601], ["O", 0.0172, 0.1772, 0.7254], ["Ta", 0.7371, 0.142, 0.8672], ["O", 0.4812, 0.6198, 0.5608], ["O", 0.6225, 0.1876, 0.8283], ["Ta", 0.8913, 0.1987, 0.7667], ["O", 0.3977, 0.1002, 0.8109], ["Ta", 0.1811, 0.8906, 0.8939], ["O", 0.6092, 0.0459, 0.7219], ["O", 0.1198, 0.9383, 0.5904], ["O", 0.3508, 0.9035, 0.4411], ["O", 0.2242, 0.9483, 0.9434], ["Ta", 0.3731, 0.9352, 0.8291], ["O", 0.1383, 0.2165, 0.8923], ["O", 0.9436, 0.5513, 0.9179], ["O", 0.9672, 0.8543, 0.8094], ["O", 0.1637, 0.4159, 0.5529], ["O", 0.729, 0.5557, 0.5534], ["Ta", 0.1886, 0.5, 0.601], ["O", 0.8932, 0.7575, 0.8793], ["Ta", 0.8744, 0.8199, 0.762], ["Ta", 0.6198, 0.6163, 0.5187], ["O", 0.4884, 0.5349, 0.9029], ["O", 0.7506, 0.8304, 0.7161], ["O", 0.3922, 0.8254, 0.5596], ["Ta", 0.6203, 0.2041, 0.7009], ["O", 0.9727, 0.0532, 0.4815], ["O", 0.3035, 0.1646, 0.9502], ["Ta", 0.7822, 0.4633, 0.6819], ["O", 0.3166, 0.0844, 0.6142], ["O", 0.8633, 0.859, 0.4543], ["O", 0.7729, 0.2117, 0.7315], ["O", 0.7276, 0.8347, 0.9261], ["Ta", 0.3937, 0.6886, 0.6069], ["O", 0.1395, 0.3787, 0.7298], ["Ta", 0.5839, 0.6029, 0.8611], ["O", 0.8154, 0.9723, 0.8642], ["O", 0.4774, 0.217, 0.6711], ["O", 0.5855, 0.983, 0.9642], ["O", 0.9822, 0.208, 0.644], ["O", 0.3116, 0.5719, 0.6334], ["O", 0.2578, 0.6344, 0.5658], ["O", 0.7135, 0.5251, 0.8909], ["O", 0.438, 0.6128, 0.8313], ["O", 0.126, 0.1549, 0.986], ["Ta", 0.9428, 0.008, 0.8299], ["O", 0.6383, 0.0526, 0.8956], ["Ta", 0.6493, 0.7582, 0.6731], ["O", 0.7706, 0.4838, 0.7388], ["O", 0.0677, 0.5022, 0.4725], ["O", 0.7368, 0.8817, 0.7872], ["O", 0.2264, 0.9897, 0.8484], ["Ta", 0.8846, 0.5691, 0.5797], ["O", 0.1211, 0.6255, 0.9831], ["O", 0.145, 0.986, 0.6768], ["O", 0.9021, 0.363, 0.453], ["O", 0.5993, 0.7513, 0.8719], ["O", 0.8894, 0.0217, 0.6783], ["O", 0.4871, 0.7357, 0.4966], ["Ta", 0.6129, 0.9071, 0.7497], ["O", 0.7617, 0.1951, 0.4838], ["O", 0.5362, 0.8081, 0.7129], ["O", 0.4765, 0.3343, 0.8518], ["Ta", 0.5769, 0.894, 0.9168], ["O", 0.9408, 0.4755, 0.5398], ["O", 0.5041, 0.3181, 0.9497], ["O", 0.4955, 0.7845, 0.9488], ["Ta", 0.3387, 0.2265, 0.6409], ["Ta", 0.5277, 0.8808, 0.5336], ["O", 0.5271, 0.9778, 0.4885], ["O", 0.7436, 0.2851, 0.896], ["O", 0.3513, 0.3283, 0.7828], ["Ta", 0.8781, 0.8903, 0.9181], ["Ta", 0.217, 0.4102, 0.7767], ["O", 0.3895, 0.3412, 0.4504], ["O", 0.7864, 0.4293, 0.9678], ["O", 0.71, 0.1494, 0.6538], ["O", 0.8132, 0.9719, 0.5328], ["Ta", 0.4411, 0.3821, 0.9038], ["O", 0.9794, 0.2448, 0.5262], ["O", 0.2175, 0.2257, 0.6757], ["O", 0.117, 0.4148, 0.6446], ["Ta", 0.0007, 0.6421, 0.8768], ["Ta", 0.483, 0.2323, 0.8038], ["O", 0.6307, 0.6145, 0.9821], ["O", 0.0324, 0.1471, 0.8099], ["O", 0.0251, 0.9551, 0.8824]]}, "definitions": "The barrier for holes is the channel's valence edge less the insulator's, and that for electrons is the insulator's conduction edge less the channel's. By our own rule, the glass's valence edge passes over one filled level for every 20 anions, which in oxides usually puts it 0.2 to 0.7 eV under the highest, and with nitrogen can put it further. Its conduction edge passes over up to as many empty levels that are spread over fewer than ten atoms.", "notes_on_the_results": {"caveats": ["The channel has next to no gap in this calculation, and any that the real one has would lower the barrier for electrons."]}, "run_times": ["r²SCAN and HSE06 on the channel's crystal in our DFT code (8 atoms): 55 s on 16 vCPUs (Intel Xeon).", "melt, quench and vibrations of the glass with PET-MAD, 6 runs (98 atoms): 900 to 1,981 s each on 4 vCPUs (AMD EPYC, Intel Xeon).", "r²SCAN relaxation of the glass in our DFT code, 6 runs (98 atoms): 135 to 507 s each on 16 vCPUs (AMD EPYC, Intel Xeon).", "levels of the glass in our DFT code, once with HSE06 and twice with dielectric-dependent PBE0, 6 runs (98 atoms): 205 to 414 s each on 16 vCPUs (AMD EPYC).", "melt and quench of the insulator on the channel with PET-MAD, 10 runs (230 atoms): 787 to 1,562 s each on 16 vCPUs (AMD EPYC, Intel Xeon).", "r²SCAN relaxation of the stack in our DFT code, 10 runs (230 atoms): 326 to 1,009 s each on 16 vCPUs (AMD EPYC, Intel Xeon)."]}